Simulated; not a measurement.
{"formula": "LiCuO", "space_group": "I4/mmm", "property": "point defect", "of": {"defect": "Mg on Cu's site"}, "method": {"name": "DD-RSH-CAM supercell at one k-point, with the atoms held where r²SCAN left them after a search in PBEsol, and corrected for its size", "program": "VASP 6.6.1, with our DFT code for the band gap and the permittivities, and pydefect 0.10.1 for the correction", "known_error": "Seventeen donors' levels were 0.19 eV from measured ones on average, but the six deeper than 0.1 eV were 0.4 off and the worst 1.7."}, "notes": ["Charges from +1 to −1 were calculated, in a supercell of 96 atoms whose images lie 11.4 Å apart. There, at one mean-value k-point, away from Γ, VASP relaxed nine defect structures with PBEsol, and then, with r²SCAN, the best at each charge that the defect held. A relaxation stops, often at its first step in the second functional, once it is predicted to gain under 4 meV more in the first or 8 meV in the second, and that gain is counted. One that runs out of steps may have up to 50 meV left. The size correction (after Kumagai and Oba) uses a static permittivity of 6.4 to 8.6 by axis.", "Only the nearest neighbours are listed, so longer bonds may be left out.", "The remaining notes are on the crystal's structure and ground state.", "r²SCAN puts Cu's and Ag's filled d levels too high, so such a compound's gap is typically 0.8 to 1.5 eV too narrow, and can close."], "values": {"host_band_gap_eV": 3.09, "stable_charges": [1, 0], "transition_levels": [{"charges": "+1/0", "above_valence_band_eV": 2.2, "below_conduction_band_eV": 0.89}]}, "structure": {"cell": {"a": 8.394, "c": 3.824}, "sites": [["Li", "8i", 0.3518, 0, 0], ["Cu", "8h", 0.3412, 0.3412, 0], ["O", "8j", 0.1904, 0.5, 0]], "relaxed_in": "r²SCAN", "starting_structure": "a measured one from the Crystallography Open Database"}, "ground_state": {"method": "r²SCAN", "program": "our DFT code", "energy_above_hull_meV_per_atom": 0, "magnetic_order": "none"}, "notes_on_the_results": {"notes": ["VASP then ran DD-RSH-CAM on three of the defect's structures and on the perfect cell, with the atoms held. Those are the states that were stable in r²SCAN or might become so, and the hybrid hasn't tested any other charge. The valence-band top is the perfect cell's highest level, moved by r²SCAN's step from its k-point to the true top, and the gap of 3.1 eV is DD-RSH-CAM's by our DFT code. DD-RSH-CAM's share of exact exchange falls from 100% at short range to 18% at long range, which is the inverse of the crystal's electronic permittivity, and is half way between at 0.4 Å. In our tests DD-RSH-CAM gives Cu₂O its measured gap, but makes those of CuCl, CuBr and CuI 0.5 to 0.8 eV too wide.", "As the Fermi level rises through the gap, the defect's charge goes from +1 to 0. (+1/0) lies 2.20 eV above the valence-band top and 0.89 eV below the conduction-band bottom. No negative state was found to be stable in the gap (though the crossing (0/−1) lies only 0.22 eV inside the conduction band).", "Counting from the valence-band top, the study from r²SCAN's energies, in HSE06's gap of 2.3 eV, has (+1/0) at 1.83 eV. That puts (+1/0) 0.46 eV below HSE06's conduction-band bottom.", "At a charge of +1, it has 2 O at 1.89 Å, where Cu had 2 O at 1.84 Å. At a charge of 0, with one unpaired electron and 32% of the atoms' spin on four Cu, it has 2 O at 1.92 Å, where Cu had 2 O at 1.84 Å."]}, "run_times": {"this_property": ["Our DFT code, r²SCAN DFPT permittivity and Born charges with their ground state (12 atoms, 160 k-points, further k-points of its own for the field's response): 12 s on 16 vCPUs (AMD EPYC).", "Our DFT code, RPA@r²SCAN dielectric matrix at one q-point with its ground state (12 atoms, 3 k-points, 1,209 empty bands, 150 eV screening cutoff): 12 s on 16 vCPUs (Intel Xeon).", "Our DFT code, DD-RSH-CAM single point (12 atoms, 192 k-points): 63 s on 16 vCPUs (Intel Xeon).", "Our DFT code, DD-RSH-CAM's screened stand-in single point with band energies (12 atoms, 192 k-points, bands at 2 k-points): 2.0 min on 16 vCPUs (Intel Xeon).", "Our DFT code, r²SCAN single point (12 atoms, 81 k-points): 9 s on 4 vCPUs (AMD EPYC).", "Our DFT code, HSE06 single point with band energies (12 atoms, 192 k-points, bands at 2 k-points): 51 s on 16 vCPUs (AMD EPYC).", "Our DFT code, r²SCAN single point with band energies (12 atoms, 192 k-points, bands at 4 k-points): 8 s on 4 vCPUs (AMD EPYC).", "Our DFT code, r²SCAN DFPT Γ-point phonons, permittivity and Born charges with their ground state (12 atoms, 160 k-points, further k-points of its own for the field's response): 24 s on 16 vCPUs (AMD EPYC).", "pydefect, finite-size charge corrections, 11 runs: 2 to 3 s each on 4 vCPUs, summing to 26 s.", "Its runs, timed or not, include those on the perfect crystal, and the semilocal search for the defect's structures."]}}